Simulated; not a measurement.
{"formula": "YPd2Pb", "space_group": "Fm-3m", "property": "plasma frequency and Fermi velocity", "method": {"name": "r²SCAN", "program": "The DFT code and BoltzTraP2 26.3.1", "known_error": "In our tests on 28 metals, its plasma frequencies missed the measured ones by 13% in the median and were mostly too high, most of all in the magnets Fe and FeSn, at 1.7 and 2.6 times the measured."}, "notes": ["BoltzTraP2 interpolated the bands from 220 irreducible k-points. The sums over the Fermi surface are at 300 K, without spin–orbit coupling. The plasma frequency is Drude's, unscreened. All electrons are taken to have one mean free path λ, which isn't calculated. Correlations that make electrons heavier are left out."], "values": {"plasma_frequency_eV": 5.16, "rms_fermi_velocity_1e5_m_per_s": 6.66, "resistivity_times_mean_free_path_1e-16_ohm_m2": 13.2}, "structure": {"cell": {"a": 6.842}, "sites": [["Y", "4a", 0, 0, 0], ["Pd", "8c", 0.25, 0.25, 0.25], ["Pb", "4b", 0.5, 0.5, 0.5]], "relaxed_in": "r²SCAN", "starting_structure": "a measured one from the Crystallography Open Database"}, "ground_state": {"method": "r²SCAN", "program": "dft", "energy_above_hull_meV_per_atom": 11, "magnetic_order": "none"}, "notes_on_the_results": {"notes": ["On their own k-mesh, these sums have 0.46 states per eV and atom at the Fermi level."]}, "run_times": {"this_property": ["r²SCAN single point with band energies, 5 runs (4 atoms, 8×8×8 k-mesh): from 10 s (bands at 45 k-points) to 20 s (bands at 320 k-points) on 4 vCPUs, summing to 64 s.", "BoltzTraP2, band interpolation and Boltzmann transport, 3 runs (4 atoms, 4 bands): from 9 s (45 irreducible k-points) to 13 s (220 irreducible k-points) on 4 vCPUs (AMD EPYC), summing to 32 s.", "Together these used 6.4 vCPU-minutes."]}}